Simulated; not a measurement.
{"series": "HfO2 with 4 Sc on cation sites and 2 anion vacancies, in a cell of 32 formula units, as a (111) film", "what_changes": "the strain", "about": "These values are gathered from the members' own records, and the series may have further members that aren't given here. A pair of members is compared in the methods that have both. The methods disagree on it if two put it in opposite orders, each by more than any stated margin, and it's otherwise too close to tell if one is within that margin. Signs are counted likewise. A percentage is null where the mean size is within the margin. Agreement between methods doesn't show that they're right.", "quantities": [{"quantity": "the tetragonal (P4₂/nmc) phase's energy over that of the polar phase in the film's named orientation, in meV per formula unit"}, {"quantity": "the best-oriented polar phase's energy over that of the polar phase in the film's named orientation, in meV per formula unit"}, {"quantity": "the polar phase's gap, in eV", "methods_and_checks": ["DFT, from structures that the learned potential PET-MAD proposed. Each semilocal functional has its own relaxations, and any other method is a single point on those of r²SCAN+rVV10. A film is a bulk cell, strained from its own composition's stress-free polar phase. The gap counts a defect's level. The nearest checks against measurements follow. The HSE06 gap, against a film of Hf0.5Zr0.5O2: 6% too high on 1 value (mark 10%). This met our marks."], "agreement": {"margin": 0.03, "all methods": {"on_each_pair's_order": {"agree": 3, "disagree": 0}}, "r²SCAN against r²SCAN+rVV10": {"on_each_pair's_order": {"agree": 3, "disagree": 0}, "mean_difference": 0.0633, "mean_absolute_difference_as_percent_of_the_mean_size": 1.5}, "PBEsol against r²SCAN+rVV10": {"on_each_pair's_order": {"agree": 3, "disagree": 0}, "mean_difference": -0.483, "mean_absolute_difference_as_percent_of_the_mean_size": 11.3}, "LDA against r²SCAN+rVV10": {"on_each_pair's_order": {"agree": 3, "disagree": 0}, "mean_difference": -0.507, "mean_absolute_difference_as_percent_of_the_mean_size": 11.9}, "HSE06 against r²SCAN+rVV10": {"on_each_pair's_order": {"agree": 3, "disagree": 0}, "mean_difference": 1.11, "mean_absolute_difference_as_percent_of_the_mean_size": 26.1}}}, {"quantity": "the barrier to uniform reversal by the tetragonal structure, in meV per formula unit"}, {"quantity": "the barrier to uniform reversal across the cation planes, in meV per formula unit"}, {"quantity": "the barrier on the lowest free path found, in meV per formula unit"}, {"quantity": "the polarisation that reverses by the tetragonal structure, in μC/cm²", "methods_and_checks": ["DFT, from structures that the learned potential PET-MAD proposed. Each semilocal functional has its own relaxations, and any other method is a single point on those of r²SCAN+rVV10. A film is a bulk cell, strained from its own composition's stress-free polar phase. The nearest checks against measurements follow, for r²SCAN+rVV10. The polarisation by the tetragonal route, against spontaneous ones inferred from Y-doped HfO2 films: 12% off on 3 values (mark 20%). This met our marks. That polarisation, against √3 times the remanent one of (111) HfO2 films with Ce, Y or Zr: 2.1 times as large on 5 values (mark 20%); the changes are 46% off; 2 of 2 go the right way. This missed our marks. A remanent value counts only the part of a film that is polar and switches."], "agreement": {"margin": 0.3, "all methods": {"on_each_pair's_order": {"agree": 3, "disagree": 0}}, "r²SCAN against r²SCAN+rVV10": {"on_each_pair's_order": {"agree": 3, "disagree": 0}, "mean_difference": -1.27, "mean_absolute_difference_as_percent_of_the_mean_size": 2.8}, "PBEsol against r²SCAN+rVV10": {"on_each_pair's_order": {"agree": 3, "disagree": 0}, "mean_difference": 0.567, "mean_absolute_difference_as_percent_of_the_mean_size": 1.2}, "LDA against r²SCAN+rVV10": {"on_each_pair's_order": {"agree": 3, "disagree": 0}, "mean_difference": 2.37, "mean_absolute_difference_as_percent_of_the_mean_size": 5.2}}}, {"quantity": "the polarisation that reverses across the cation planes, in μC/cm²", "methods_and_checks": ["DFT, from structures that the learned potential PET-MAD proposed. Each semilocal functional has its own relaxations, and any other method is a single point on those of r²SCAN+rVV10. A film is a bulk cell, strained from its own composition's stress-free polar phase. The nearest checks against measurements follow, for r²SCAN+rVV10. The polarisation by the tetragonal route, against spontaneous ones inferred from Y-doped HfO2 films: 12% off on 3 values (mark 20%). This met our marks. That polarisation, against √3 times the remanent one of (111) HfO2 films with Ce, Y or Zr: 2.1 times as large on 5 values (mark 20%); the changes are 46% off; 2 of 2 go the right way. This missed our marks. A remanent value counts only the part of a film that is polar and switches."], "agreement": {"margin": 0.3, "all methods": {"on_each_pair's_order": {"agree": 3, "disagree": 0}}, "r²SCAN against r²SCAN+rVV10": {"on_each_pair's_order": {"agree": 3, "disagree": 0}, "mean_difference": 0.533, "mean_absolute_difference_as_percent_of_the_mean_size": 0.8}, "PBEsol against r²SCAN+rVV10": {"on_each_pair's_order": {"agree": 3, "disagree": 0}, "mean_difference": -0.467, "mean_absolute_difference_as_percent_of_the_mean_size": 0.7}, "LDA against r²SCAN+rVV10": {"on_each_pair's_order": {"agree": 3, "disagree": 0}, "mean_difference": -0.0333, "mean_absolute_difference_as_percent_of_the_mean_size": 0.5}}}]}